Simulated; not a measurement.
{"material": "amorphous Al₀.₉Sn₀.₁O₀.₉₄N₀.₄ on GaN", "family": "amorphous insulators on GaN and silicon carbide", "design": {"channel": "GaN", "host": "Al", "guest": "Sn", "share": 0.1, "nitrogen": 0.3}, "what": "one periodic stack of amorphous Al₀.₉Sn₀.₁O₀.₉₄N₀.₄ and GaN(0001), with two interfaces", "formula": "Al52Ga120Sn6H18N146O60", "method": "Quenched from the melt with the learned potential PET-MAD, and partly relaxed in r²SCAN with the channel's inner planes held. The barriers use this stack's line-up, HSE06 edges for the channel, and dielectric-dependent PBE0 edges for the vibrating glass. The channel is two mirrored halves, whose backs are capped with hydrogen and face each other across a gap.", "check_against_measurements": {"summary": "Barriers for holes were compared with 18 photoemission values from three groups, mostly of simple oxides on GaN. A change of insulator within one group's values was 0.63 eV off, against 1.03 eV for predicting no change, but among the metal oxides alone it was hardly better than predicting no change. Barriers for electrons failed the same check (1.6 eV off, no better than no change), and oxynitrides, the interface's own dipole and the other properties are unchecked.", "properties": {"barrier for holes": {"bar": "missed, with an error in a change of 0.63 eV, where 0.5 was allowed and predicting no change gives 1.03", "least_change_taken_as_resolved": "0.65 eV"}}, "failed": {"barrier for electrons": "an error in a change of 1.63 eV, against a bar of 0.50 and 1.60 for predicting no change"}}, "known_limit": "Against 12 measured cases on GaN and SiC, ten of this method's conduction edges were within about 0.8 eV, as often high as low. MgO's was about 3 eV too low, and that of an oxide of Al and Ti 1.5 eV too high. So a change in the barrier for electrons between insulators was no better than predicting none.", "caveats": ["By our own rule, a cell is partly crystallised if its cations' strongest Bragg peak is over half a perfect crystal's. Glassy ones have 0.15 to 0.4 of it, and some lie between.", "The hybrid's gaps of these glasses can miss those of real films by about 2 eV either way. Silica's is 9.9 eV against a measured 8.9 (Afanas'ev and Stesmans, 2000), and MgO's barriers on GaN are 2.3 eV for holes and 0.1 for electrons, against a measured 1.2 and 2.8 (Supardan and colleagues, 2019)."], "against_photoemission": "This very pair wasn't compared. In the check's Al₂O₃ on GaN, the insulator's conduction edge over the channel's valence edge is 0.13 eV above the median of 3 series of measurements (whose values span 0.8 eV), and the barrier for holes is within 0.1 eV of the median of 2 series of measurements (whose values span 0.8 eV). Nitrogen moves the valence edge, and this design may miss by another amount.", "quench_ps": 13.8, "partly_crystallised": false, "strongest_bragg_peak_of_the_cations": 0.37, "barriers_ev": {"electrons": 0.276, "holes": 0.965}, "r2scan_gap_at_one_k_point_ev": 1.385, "largest_force_left_ev_angstrom": 0.033, "structure_from_learned_potential": {"lattice_angstrom": [[9.567, 5.524, 0.0], [-9.567, 5.524, 0.0], [0.0, 0.0, 46.115]], "sites_fractional": [["Ga", 0.998, 0.4923, 0.6114], ["Ga", 0.1686, 0.8271, 0.6067], ["Ga", 0.0033, 0.9986, 0.6054], ["Ga", 0.1681, 0.3265, 0.6108], ["Ga", 0.3368, 0.6638, 0.6104], ["Ga", 0.3327, 0.1609, 0.6105], ["Ga", 0.5071, 0.4903, 0.6093], ["Ga", 0.6654, 0.8229, 0.6073], ["Ga", 0.4998, 0.9969, 0.6073], ["Ga", 0.668, 0.3261, 0.6062], ["Ga", 0.8361, 0.6641, 0.6093], ["Ga", 0.8317, 0.1626, 0.6086], ["N", 0.1679, 0.6588, 0.5951], ["N", 0.3323, 0.9962, 0.594], ["N", 0.1712, 0.1658, 0.5939], ["N", 0.3376, 0.4963, 0.5967], ["N", 0.5003, 0.8282, 0.5943], ["N", 0.499, 0.3237, 0.5938], ["N", 0.6691, 0.6594, 0.5941], ["N", 0.8311, 0.9946, 0.595], ["N", 0.6678, 0.1601, 0.593], ["N", 0.8351, 0.4975, 0.5953], ["N", 0.0015, 0.8278, 0.5941], ["N", 0.0014, 0.3278, 0.5955], ["Ga", 0.1669, 0.6648, 0.5527], ["Ga", 0.3333, 0.0005, 0.552], ["Ga", 0.1686, 0.168, 0.5521], ["Ga", 0.3338, 0.4995, 0.5534], ["Ga", 0.4993, 0.8322, 0.5522], ["Ga", 0.4991, 0.3319, 0.5521], ["Ga", 0.6668, 0.6651, 0.552], ["Ga", 0.8325, 0.9998, 0.5521], ["Ga", 0.667, 0.1657, 0.5514], ["Ga", 0.8344, 0.5002, 0.5526], ["Ga", 0.0, 0.832, 0.5518], ["Ga", 0.0008, 0.3331, 0.553], ["N", 0.0, 0.5, 0.5382], ["N", 0.1667, 0.8333, 0.5382], ["N", 0.0, 0.0, 0.5382], ["N", 0.1667, 0.3333, 0.5382], ["N", 0.3333, 0.6667, 0.5382], ["N", 0.3333, 0.1667, 0.5382], ["N", 0.5, 0.5, 0.5382], ["N", 0.6667, 0.8333, 0.5382], ["N", 0.5, 0.0, 0.5382], ["N", 0.6667, 0.3333, 0.5382], ["N", 0.8333, 0.6667, 0.5382], ["N", 0.8333, 0.1667, 0.5382], ["Ga", 0.0, 0.5, 0.4958], ["Ga", 0.1667, 0.8333, 0.4958], ["Ga", 0.0, 0.0, 0.4958], ["Ga", 0.1667, 0.3333, 0.4958], ["Ga", 0.3333, 0.6667, 0.4958], ["Ga", 0.3333, 0.1667, 0.4958], ["Ga", 0.5, 0.5, 0.4958], ["Ga", 0.6667, 0.8333, 0.4958], ["Ga", 0.5, 0.0, 0.4958], ["Ga", 0.6667, 0.3333, 0.4958], ["Ga", 0.8333, 0.6667, 0.4958], ["Ga", 0.8333, 0.1667, 0.4958], ["N", 0.1667, 0.6667, 0.4819], ["N", 0.3333, 1.0, 0.4819], ["N", 0.1667, 0.1667, 0.4819], ["N", 0.3333, 0.5, 0.4819], ["N", 0.5, 0.8333, 0.4819], ["N", 0.5, 0.3333, 0.4819], ["N", 0.6667, 0.6667, 0.4819], ["N", 0.8333, 1.0, 0.4819], ["N", 0.6667, 0.1667, 0.4819], ["N", 0.8333, 0.5, 0.4819], ["N", 0.0, 0.8333, 0.4819], ["N", 1.0, 0.3333, 0.4819], ["Ga", 0.1667, 0.6667, 0.4395], ["Ga", 0.3333, 1.0, 0.4395], ["Ga", 0.1667, 0.1667, 0.4395], ["Ga", 0.3333, 0.5, 0.4395], ["Ga", 0.5, 0.8333, 0.4395], ["Ga", 0.5, 0.3333, 0.4395], ["Ga", 0.6667, 0.6667, 0.4395], ["Ga", 0.8333, 1.0, 0.4395], ["Ga", 0.6667, 0.1667, 0.4395], ["Ga", 0.8333, 0.5, 0.4395], ["Ga", 0.0, 0.8333, 0.4395], ["Ga", 1.0, 0.3333, 0.4395], ["N", 0.0, 0.5, 0.4256], ["N", 0.1667, 0.8333, 0.4256], ["N", 0.0, 0.0, 0.4256], ["N", 0.1667, 0.3333, 0.4256], ["N", 0.3333, 0.6667, 0.4256], ["N", 0.3333, 0.1667, 0.4256], ["N", 0.5, 0.5, 0.4256], ["N", 0.6667, 0.8333, 0.4256], ["N", 0.5, 0.0, 0.4256], ["N", 0.6667, 0.3333, 0.4256], ["N", 0.8333, 0.6667, 0.4256], ["N", 0.8333, 0.1667, 0.4256], ["Ga", 0.0, 0.5, 0.3831], ["Ga", 0.1667, 0.8333, 0.3831], ["Ga", 0.0, 0.0, 0.3831], ["Ga", 0.1667, 0.3333, 0.3831], ["Ga", 0.3333, 0.6667, 0.3831], ["Ga", 0.3333, 0.1667, 0.3831], ["Ga", 0.5, 0.5, 0.3831], ["Ga", 0.6667, 0.8333, 0.3831], ["Ga", 0.5, 0.0, 0.3831], ["Ga", 0.6667, 0.3333, 0.3831], ["Ga", 0.8333, 0.6667, 0.3831], ["Ga", 0.8333, 0.1667, 0.3831], ["N", 0.1667, 0.6667, 0.3693], ["N", 0.3333, 1.0, 0.3693], ["N", 0.1667, 0.1667, 0.3693], ["N", 0.3333, 0.5, 0.3693], ["N", 0.5, 0.8333, 0.3693], ["N", 0.5, 0.3333, 0.3693], ["N", 0.6667, 0.6667, 0.3693], ["N", 0.8333, 1.0, 0.3693], ["N", 0.6667, 0.1667, 0.3693], ["N", 0.8333, 0.5, 0.3693], ["N", 0.0, 0.8333, 0.3693], ["N", 1.0, 0.3333, 0.3693], ["H", 0.3333, 1.0, 0.3472], ["H", 0.1667, 0.1667, 0.3472], ["H", 0.3333, 0.5, 0.3472], ["H", 0.5, 0.8333, 0.3472], ["H", 0.6667, 0.6667, 0.3472], ["H", 0.6667, 0.1667, 0.3472], ["H", 0.8333, 0.5, 0.3472], ["H", 0.0, 0.8333, 0.3472], ["H", 1.0, 0.3333, 0.3472], ["Ga", 0.9967, 0.5001, 0.0018], ["Ga", 0.1713, 0.8408, 0.9987], ["Ga", 0.9979, 0.003, 0.9985], ["Ga", 0.1702, 0.3417, 0.0016], ["Ga", 0.3332, 0.6738, 0.9993], ["Ga", 0.338, 0.1767, 0.001], ["Ga", 0.4983, 0.5077, 0.9996], ["Ga", 0.6664, 0.8373, 0.9994], ["Ga", 0.5034, 0.0093, 0.0017], ["Ga", 0.6698, 0.3471, 0.0005], ["Ga", 0.8406, 0.6755, 0.0001], ["Ga", 0.8321, 0.1664, 0.9999], ["N", 0.1644, 0.6706, 0.0131], ["N", 0.3361, 0.0069, 0.0139], ["N", 0.1677, 0.1715, 0.0129], ["N", 0.3333, 0.5093, 0.0152], ["N", 0.5009, 0.8406, 0.0137], ["N", 0.5024, 0.3412, 0.0148], ["N", 0.6707, 0.6729, 0.0128], ["N", 0.8313, 0.002, 0.0145], ["N", 0.6691, 0.1768, 0.013], ["N", 0.835, 0.5072, 0.015], ["N", 0.0066, 0.8407, 0.0142], ["N", 0.9983, 0.3335, 0.0147], ["Ga", 0.1668, 0.6675, 0.0559], ["Ga", 0.3331, 0.0004, 0.0564], ["Ga", 0.1662, 0.1666, 0.0559], ["Ga", 0.3337, 0.5014, 0.0567], ["Ga", 0.5003, 0.8337, 0.0562], ["Ga", 0.5005, 0.3346, 0.0565], ["Ga", 0.6674, 0.6675, 0.0557], ["Ga", 0.8333, 0.9999, 0.0562], ["Ga", 0.6676, 0.1684, 0.0562], ["Ga", 0.8335, 0.5012, 0.0568], ["Ga", 0.0012, 0.8344, 0.056], ["Ga", 0.9997, 0.3329, 0.0566], ["N", 0.0, 0.5, 0.0702], ["N", 0.1667, 0.8333, 0.0702], ["N", 0.0, 0.0, 0.0702], ["N", 0.1667, 0.3333, 0.0702], ["N", 0.3333, 0.6667, 0.0702], ["N", 0.3333, 0.1667, 0.0702], ["N", 0.5, 0.5, 0.0702], ["N", 0.6667, 0.8333, 0.0702], ["N", 0.5, 0.0, 0.0702], ["N", 0.6667, 0.3333, 0.0702], ["N", 0.8333, 0.6667, 0.0702], ["N", 0.8333, 0.1667, 0.0702], ["Ga", 0.0, 0.5, 0.1126], ["Ga", 0.1667, 0.8333, 0.1126], ["Ga", 0.0, 0.0, 0.1126], ["Ga", 0.1667, 0.3333, 0.1126], ["Ga", 0.3333, 0.6667, 0.1126], ["Ga", 0.3333, 0.1667, 0.1126], ["Ga", 0.5, 0.5, 0.1126], ["Ga", 0.6667, 0.8333, 0.1126], ["Ga", 0.5, 0.0, 0.1126], ["Ga", 0.6667, 0.3333, 0.1126], ["Ga", 0.8333, 0.6667, 0.1126], ["Ga", 0.8333, 0.1667, 0.1126], ["N", 0.1667, 0.6667, 0.1265], ["N", 0.3333, 1.0, 0.1265], ["N", 0.1667, 0.1667, 0.1265], ["N", 0.3333, 0.5, 0.1265], ["N", 0.5, 0.8333, 0.1265], ["N", 0.5, 0.3333, 0.1265], ["N", 0.6667, 0.6667, 0.1265], ["N", 0.8333, 1.0, 0.1265], ["N", 0.6667, 0.1667, 0.1265], ["N", 0.8333, 0.5, 0.1265], ["N", 0.0, 0.8333, 0.1265], ["N", 1.0, 0.3333, 0.1265], ["Ga", 0.1667, 0.6667, 0.169], ["Ga", 0.3333, 1.0, 0.169], ["Ga", 0.1667, 0.1667, 0.169], ["Ga", 0.3333, 0.5, 0.169], ["Ga", 0.5, 0.8333, 0.169], ["Ga", 0.5, 0.3333, 0.169], ["Ga", 0.6667, 0.6667, 0.169], ["Ga", 0.8333, 1.0, 0.169], ["Ga", 0.6667, 0.1667, 0.169], ["Ga", 0.8333, 0.5, 0.169], ["Ga", 0.0, 0.8333, 0.169], ["Ga", 1.0, 0.3333, 0.169], ["N", 0.0, 0.5, 0.1828], ["N", 0.1667, 0.8333, 0.1828], ["N", 0.0, 0.0, 0.1828], ["N", 0.1667, 0.3333, 0.1828], ["N", 0.3333, 0.6667, 0.1828], ["N", 0.3333, 0.1667, 0.1828], ["N", 0.5, 0.5, 0.1828], ["N", 0.6667, 0.8333, 0.1828], ["N", 0.5, 0.0, 0.1828], ["N", 0.6667, 0.3333, 0.1828], ["N", 0.8333, 0.6667, 0.1828], ["N", 0.8333, 0.1667, 0.1828], ["Ga", 0.0, 0.5, 0.2253], ["Ga", 0.1667, 0.8333, 0.2253], ["Ga", 0.0, 0.0, 0.2253], ["Ga", 0.1667, 0.3333, 0.2253], ["Ga", 0.3333, 0.6667, 0.2253], ["Ga", 0.3333, 0.1667, 0.2253], ["Ga", 0.5, 0.5, 0.2253], ["Ga", 0.6667, 0.8333, 0.2253], ["Ga", 0.5, 0.0, 0.2253], ["Ga", 0.6667, 0.3333, 0.2253], ["Ga", 0.8333, 0.6667, 0.2253], ["Ga", 0.8333, 0.1667, 0.2253], ["N", 0.1667, 0.6667, 0.2392], ["N", 0.3333, 1.0, 0.2392], ["N", 0.1667, 0.1667, 0.2392], ["N", 0.3333, 0.5, 0.2392], ["N", 0.5, 0.8333, 0.2392], ["N", 0.5, 0.3333, 0.2392], ["N", 0.6667, 0.6667, 0.2392], ["N", 0.8333, 1.0, 0.2392], ["N", 0.6667, 0.1667, 0.2392], ["N", 0.8333, 0.5, 0.2392], ["N", 0.0, 0.8333, 0.2392], ["N", 1.0, 0.3333, 0.2392], ["H", 0.3333, 1.0, 0.2613], ["H", 0.1667, 0.1667, 0.2613], ["H", 0.3333, 0.5, 0.2613], ["H", 0.5, 0.8333, 0.2613], ["H", 0.6667, 0.6667, 0.2613], ["H", 0.6667, 0.1667, 0.2613], ["H", 0.8333, 0.5, 0.2613], ["H", 0.0, 0.8333, 0.2613], ["H", 1.0, 0.3333, 0.2613], ["O", 0.3251, 0.7269, 0.8491], ["Al", 0.0457, 0.8472, 0.7762], ["Al", 0.6786, 0.3828, 0.8909], ["O", 0.382, 0.1877, 0.9606], ["Al", 0.3496, 0.0311, 0.9438], ["Al", 0.8539, 0.5172, 0.9421], ["Al", 0.381, 0.9467, 0.8803], ["O", 0.2789, 0.2042, 0.7089], ["N", 0.4698, 0.0566, 0.7494], ["N", 0.6395, 0.9685, 0.6937], ["N", 0.8332, 0.1578, 0.9582], ["N", 0.1937, 0.8679, 0.9564], ["Al", 0.9561, 0.8591, 0.6683], ["O", 0.7031, 0.6239, 0.756], ["O", 0.3638, 0.1351, 0.7986], ["O", 0.6529, 0.2947, 0.6455], ["Al", 0.6537, 0.1443, 0.6662], ["O", 0.3373, 0.7173, 0.7293], ["Al", 0.0162, 0.8477, 0.9461], ["O", 0.0809, 0.3732, 0.861], ["Sn", 0.8929, 0.97, 0.8167], ["Al", 0.3285, 0.5143, 0.9463], ["Al", 0.0028, 0.5546, 0.7817], ["Al", 0.2621, 0.3338, 0.7274], ["N", 0.8231, 0.4018, 0.8602], ["O", 0.2376, 0.4407, 0.8066], ["Al", 0.9894, 0.2845, 0.6686], ["Al", 0.2345, 0.0232, 0.7172], ["Al", 0.6851, 0.146, 0.937], ["Al", 0.4221, 0.5089, 0.7946], ["O", 0.8118, 0.8303, 0.6899], ["N", 0.5551, 0.585, 0.7038], ["O", 0.0944, 0.5896, 0.816], ["O", 0.805, 0.1477, 0.8673], ["O", 0.8003, 0.5533, 0.9063], ["O", 0.3851, 0.8722, 0.8044], ["Al", 0.3515, 0.2073, 0.8887], ["Sn", 0.3567, 0.4922, 0.6672], ["O", 0.9518, 0.4525, 0.9622], ["O", 0.5891, 0.3487, 0.7477], ["O", 0.306, 0.2068, 0.8501], ["N", 0.0726, 0.4869, 0.7545], ["Al", 0.0877, 0.4243, 0.8247], ["Al", 0.9571, 0.3117, 0.735], ["O", 0.0244, 0.6901, 0.8577], ["O", 0.0134, 0.9905, 0.8514], ["N", 0.7311, 0.0116, 0.8105], ["N", 0.4655, 0.4879, 0.9604], ["N", 0.3629, 0.4741, 0.7571], ["Al", 0.1691, 0.6606, 0.6634], ["O", 0.6765, 0.3907, 0.96], ["N", 0.09, 0.2556, 0.7463], ["Al", 0.7339, 0.6078, 0.795], ["Al", 0.8789, 0.5608, 0.8376], ["Al", 0.4403, 0.6186, 0.7298], ["O", 0.9373, 0.3129, 0.8045], ["Al", 0.2219, 0.0472, 0.827], ["Al", 0.5001, 0.8555, 0.9407], ["O", 0.5544, 0.2821, 0.8616], ["Sn", 0.4968, 0.917, 0.727], ["Al", 0.4439, 0.0341, 0.7881], ["Al", 0.7789, 0.1822, 0.7867], ["N", 0.1678, 0.3131, 0.653], ["Al", 0.508, 0.3639, 0.9468], ["O", 0.8928, 0.6761, 0.9609], ["Al", 0.9194, 0.4974, 0.6864], ["N", 0.3347, 0.1507, 0.6528], ["O", 0.0204, 0.0037, 0.6446], ["N", 0.3403, 0.6875, 0.958], ["O", 0.0711, 0.715, 0.7602], ["Al", 0.82, 0.9871, 0.7025], ["O", 0.8573, 0.986, 0.9039], ["O", 0.6372, 0.9922, 0.9166], ["O", 0.631, 0.7833, 0.6473], ["O", 0.1605, 0.3756, 0.9618], ["O", 0.3286, 0.9477, 0.7006], ["O", 0.8215, 0.1801, 0.6494], ["N", 0.8583, 0.8099, 0.7885], ["Al", 0.0353, 0.0794, 0.7566], ["O", 0.6529, 0.8601, 0.9589], ["O", 0.863, 0.9706, 0.7407], ["O", 0.172, 0.1801, 0.8977], ["O", 0.4757, 0.4955, 0.8598], ["N", 0.7793, 0.2126, 0.7479], ["O", 0.5085, 0.0256, 0.957], ["O", 0.1352, 0.8738, 0.8091], ["Al", 0.9117, 0.3206, 0.8803], ["O", 0.0489, 0.6272, 0.92], ["Al", 0.1589, 0.3383, 0.8922], ["O", 0.8388, 0.6967, 0.6498], ["O", 0.9344, 0.3504, 0.6988], ["O", 0.7845, 0.5122, 0.703], ["Al", 0.7093, 0.9785, 0.8833], ["O", 0.0686, 0.0885, 0.7953], ["O", 0.587, 0.2177, 0.6944], ["O", 0.543, 0.0077, 0.8607], ["N", 0.0119, 0.496, 0.6518], ["O", 0.0052, 0.3139, 0.9111], ["O", 0.5772, 0.7874, 0.7476], ["N", 0.605, 0.7969, 0.8659], ["Al", 0.5249, 0.8478, 0.6622], ["Al", 0.4694, 0.3565, 0.8403], ["Al", 0.1539, 0.6523, 0.7334], ["N", 0.4974, 0.9907, 0.6484], ["O", 0.0161, 0.8557, 0.9066], ["Al", 0.5303, 0.2911, 0.7843], ["N", 0.9663, 0.9699, 0.9591], ["O", 0.5381, 0.6758, 0.8121], ["O", 0.7394, 0.2873, 0.9132], ["O", 0.9773, 0.1338, 0.6891], ["Al", 0.2167, 0.7263, 0.9358], ["N", 0.3651, 0.8155, 0.9086], ["Sn", 0.5317, 0.8546, 0.8262], ["Al", 0.6257, 0.218, 0.7327], ["O", 0.2676, 0.942, 0.8532], ["O", 0.0884, 0.6467, 0.6985], ["N", 0.6217, 0.1922, 0.8006], ["Sn", 0.677, 0.2041, 0.8427], ["Al", 0.991, 0.3248, 0.9484], ["Sn", 0.3928, 0.6691, 0.8836], ["N", 0.3006, 0.4964, 0.907], ["Al", 0.7422, 0.8046, 0.7561], ["Al", 0.1779, 0.4138, 0.7692], ["Al", 0.153, 0.1367, 0.6699], ["Al", 0.8262, 0.9893, 0.9433], ["Al", 0.1933, 0.7731, 0.8326], ["O", 0.5047, 0.3384, 0.9092], ["O", 0.7571, 0.6312, 0.8375], ["O", 0.1052, 0.9635, 0.6895], ["Al", 0.9745, 0.686, 0.8936], ["O", 0.3607, 0.0633, 0.9055], ["O", 0.8504, 0.5383, 0.7985], ["N", 0.3457, 0.6738, 0.6551], ["Al", 0.6544, 0.5124, 0.7251], ["N", 0.5384, 0.436, 0.8043], ["O", 0.1885, 0.8215, 0.6478], ["O", 0.2724, 0.4723, 0.7061], ["Al", 0.6738, 0.6677, 0.6705], ["Al", 0.0163, 0.0048, 0.8896], ["Al", 0.3324, 0.9824, 0.6627], ["O", 0.1257, 0.983, 0.7492], ["Al", 0.515, 0.2983, 0.6644], ["Al", 0.6122, 0.6497, 0.8467], ["N", 0.5262, 0.476, 0.651]]}, "structure_after_r2scan": {"lattice_angstrom": [[9.567, 5.524, 0.0], [-9.567, 5.524, 0.0], [0.0, 0.0, 46.115]], "sites_fractional": [["Ga", 0.9954, 0.4912, 0.6112], ["Ga", 0.1665, 0.8255, 0.6067], ["Ga", 0.0007, 0.9963, 0.6053], ["Ga", 0.1639, 0.3237, 0.6106], ["Ga", 0.3342, 0.6623, 0.6102], ["Ga", 0.3301, 0.1591, 0.6104], ["Ga", 0.5043, 0.4888, 0.6091], ["Ga", 0.6629, 0.8212, 0.6073], ["Ga", 0.4976, 0.9954, 0.6072], ["Ga", 0.6652, 0.3246, 0.6062], ["Ga", 0.8333, 0.6625, 0.6091], ["Ga", 0.8289, 0.1616, 0.6084], ["N", 0.1659, 0.6575, 0.5949], ["N", 0.3302, 0.9947, 0.5939], ["N", 0.1684, 0.1637, 0.5939], ["N", 0.3346, 0.4943, 0.5967], ["N", 0.4982, 0.8267, 0.5943], ["N", 0.4967, 0.3225, 0.5937], ["N", 0.6668, 0.6583, 0.5941], ["N", 0.8289, 0.9933, 0.5951], ["N", 0.6655, 0.1591, 0.593], ["N", 0.8324, 0.496, 0.5953], ["N", 0.9995, 0.8261, 0.5941], ["N", 0.9988, 0.3266, 0.5953], ["Ga", 0.1667, 0.6647, 0.5526], ["Ga", 0.333, 0.0004, 0.552], ["Ga", 0.1684, 0.1678, 0.5521], ["Ga", 0.3334, 0.4993, 0.5534], ["Ga", 0.4991, 0.8322, 0.5522], ["Ga", 0.4989, 0.3317, 0.5521], ["Ga", 0.6667, 0.6651, 0.552], ["Ga", 0.8322, 0.9997, 0.5522], ["Ga", 0.6667, 0.1656, 0.5515], ["Ga", 0.834, 0.5001, 0.5527], ["Ga", 0.9998, 0.8317, 0.5519], ["Ga", 0.0004, 0.333, 0.553], ["N", 0.0, 0.5, 0.5382], ["N", 0.1667, 0.8333, 0.5382], ["N", 0.0, 0.0, 0.5382], ["N", 0.1667, 0.3333, 0.5382], ["N", 0.3333, 0.6667, 0.5382], ["N", 0.3333, 0.1667, 0.5382], ["N", 0.5, 0.5, 0.5382], ["N", 0.6667, 0.8333, 0.5382], ["N", 0.5, 0.0, 0.5382], ["N", 0.6667, 0.3333, 0.5382], ["N", 0.8333, 0.6667, 0.5382], ["N", 0.8333, 0.1667, 0.5382], ["Ga", 0.0, 0.5, 0.4958], ["Ga", 0.1667, 0.8333, 0.4958], ["Ga", 0.0, 0.0, 0.4958], ["Ga", 0.1667, 0.3333, 0.4958], ["Ga", 0.3333, 0.6667, 0.4958], ["Ga", 0.3333, 0.1667, 0.4958], ["Ga", 0.5, 0.5, 0.4958], ["Ga", 0.6667, 0.8333, 0.4958], ["Ga", 0.5, 0.0, 0.4958], ["Ga", 0.6667, 0.3333, 0.4958], ["Ga", 0.8333, 0.6667, 0.4958], ["Ga", 0.8333, 0.1667, 0.4958], ["N", 0.1667, 0.6667, 0.4819], ["N", 0.3333, 1.0, 0.4819], ["N", 0.1667, 0.1667, 0.4819], ["N", 0.3333, 0.5, 0.4819], ["N", 0.5, 0.8333, 0.4819], ["N", 0.5, 0.3333, 0.4819], ["N", 0.6667, 0.6667, 0.4819], ["N", 0.8333, 1.0, 0.4819], ["N", 0.6667, 0.1667, 0.4819], ["N", 0.8333, 0.5, 0.4819], ["N", 0.0, 0.8333, 0.4819], ["N", 1.0, 0.3333, 0.4819], ["Ga", 0.1667, 0.6667, 0.4395], ["Ga", 0.3333, 1.0, 0.4395], ["Ga", 0.1667, 0.1667, 0.4395], ["Ga", 0.3333, 0.5, 0.4395], ["Ga", 0.5, 0.8333, 0.4395], ["Ga", 0.5, 0.3333, 0.4395], ["Ga", 0.6667, 0.6667, 0.4395], ["Ga", 0.8333, 1.0, 0.4395], ["Ga", 0.6667, 0.1667, 0.4395], ["Ga", 0.8333, 0.5, 0.4395], ["Ga", 0.0, 0.8333, 0.4395], ["Ga", 1.0, 0.3333, 0.4395], ["N", 0.0, 0.5, 0.4256], ["N", 0.1667, 0.8333, 0.4256], ["N", 0.0, 0.0, 0.4256], ["N", 0.1667, 0.3333, 0.4256], ["N", 0.3333, 0.6667, 0.4256], ["N", 0.3333, 0.1667, 0.4256], ["N", 0.5, 0.5, 0.4256], ["N", 0.6667, 0.8333, 0.4256], ["N", 0.5, 0.0, 0.4256], ["N", 0.6667, 0.3333, 0.4256], ["N", 0.8333, 0.6667, 0.4256], ["N", 0.8333, 0.1667, 0.4256], ["Ga", 0.0, 0.5, 0.3831], ["Ga", 0.1667, 0.8333, 0.3831], ["Ga", 0.0, 0.0, 0.3831], ["Ga", 0.1667, 0.3333, 0.3831], ["Ga", 0.3333, 0.6667, 0.3831], ["Ga", 0.3333, 0.1667, 0.3831], ["Ga", 0.5, 0.5, 0.3831], ["Ga", 0.6667, 0.8333, 0.3831], ["Ga", 0.5, 0.0, 0.3831], ["Ga", 0.6667, 0.3333, 0.3831], ["Ga", 0.8333, 0.6667, 0.3831], ["Ga", 0.8333, 0.1667, 0.3831], ["N", 0.1667, 0.6667, 0.3693], ["N", 0.3333, 1.0, 0.3693], ["N", 0.1667, 0.1667, 0.3693], ["N", 0.3333, 0.5, 0.3693], ["N", 0.5, 0.8333, 0.3693], ["N", 0.5, 0.3333, 0.3693], ["N", 0.6667, 0.6667, 0.3693], ["N", 0.8333, 1.0, 0.3693], ["N", 0.6667, 0.1667, 0.3693], ["N", 0.8333, 0.5, 0.3693], ["N", 0.0, 0.8333, 0.3693], ["N", 1.0, 0.3333, 0.3693], ["H", 0.3333, 1.0, 0.3472], ["H", 0.1667, 0.1667, 0.3472], ["H", 0.3333, 0.5, 0.3472], ["H", 0.5, 0.8333, 0.3472], ["H", 0.6667, 0.6667, 0.3472], ["H", 0.6667, 0.1667, 0.3472], ["H", 0.8333, 0.5, 0.3472], ["H", 0.0, 0.8333, 0.3472], ["H", 1.0, 0.3333, 0.3472], ["Ga", 0.9962, 0.5001, 0.0018], ["Ga", 0.1712, 0.8418, 0.9986], ["Ga", 0.9978, 0.0041, 0.9981], ["Ga", 0.1698, 0.3425, 0.0013], ["Ga", 0.3331, 0.6744, 0.9993], ["Ga", 0.3385, 0.1773, 0.001], ["Ga", 0.4975, 0.5084, 0.9994], ["Ga", 0.6665, 0.8377, 0.9993], ["Ga", 0.5034, 0.0095, 0.0017], ["Ga", 0.6698, 0.3484, 0.0005], ["Ga", 0.8409, 0.6766, 0.0003], ["Ga", 0.8319, 0.1664, 0.9997], ["N", 0.1642, 0.6711, 0.0129], ["N", 0.3366, 0.0075, 0.0139], ["N", 0.1683, 0.1727, 0.0127], ["N", 0.3327, 0.5097, 0.0152], ["N", 0.5013, 0.8413, 0.0137], ["N", 0.5026, 0.3422, 0.0148], ["N", 0.6708, 0.6736, 0.0127], ["N", 0.8315, 0.0024, 0.0144], ["N", 0.669, 0.1775, 0.0129], ["N", 0.8353, 0.5082, 0.015], ["N", 0.0068, 0.8421, 0.0141], ["N", 0.998, 0.3339, 0.0145], ["Ga", 0.1667, 0.6676, 0.0558], ["Ga", 0.3332, 0.0005, 0.0564], ["Ga", 0.1662, 0.1669, 0.0558], ["Ga", 0.3335, 0.5013, 0.0566], ["Ga", 0.5003, 0.8338, 0.0562], ["Ga", 0.5005, 0.3348, 0.0566], ["Ga", 0.6674, 0.6676, 0.0557], ["Ga", 0.8332, 0.9999, 0.0562], ["Ga", 0.6676, 0.1686, 0.0561], ["Ga", 0.8334, 0.5013, 0.0569], ["Ga", 0.0012, 0.8347, 0.056], ["Ga", 0.9996, 0.3329, 0.0566], ["N", 0.0, 0.5, 0.0702], ["N", 0.1667, 0.8333, 0.0702], ["N", 0.0, 0.0, 0.0702], ["N", 0.1667, 0.3333, 0.0702], ["N", 0.3333, 0.6667, 0.0702], ["N", 0.3333, 0.1667, 0.0702], ["N", 0.5, 0.5, 0.0702], ["N", 0.6667, 0.8333, 0.0702], ["N", 0.5, 0.0, 0.0702], ["N", 0.6667, 0.3333, 0.0702], ["N", 0.8333, 0.6667, 0.0702], ["N", 0.8333, 0.1667, 0.0702], ["Ga", 0.0, 0.5, 0.1126], ["Ga", 0.1667, 0.8333, 0.1126], ["Ga", 0.0, 0.0, 0.1126], ["Ga", 0.1667, 0.3333, 0.1126], ["Ga", 0.3333, 0.6667, 0.1126], ["Ga", 0.3333, 0.1667, 0.1126], ["Ga", 0.5, 0.5, 0.1126], ["Ga", 0.6667, 0.8333, 0.1126], ["Ga", 0.5, 0.0, 0.1126], ["Ga", 0.6667, 0.3333, 0.1126], ["Ga", 0.8333, 0.6667, 0.1126], ["Ga", 0.8333, 0.1667, 0.1126], ["N", 0.1667, 0.6667, 0.1265], ["N", 0.3333, 1.0, 0.1265], ["N", 0.1667, 0.1667, 0.1265], ["N", 0.3333, 0.5, 0.1265], ["N", 0.5, 0.8333, 0.1265], ["N", 0.5, 0.3333, 0.1265], ["N", 0.6667, 0.6667, 0.1265], ["N", 0.8333, 1.0, 0.1265], ["N", 0.6667, 0.1667, 0.1265], ["N", 0.8333, 0.5, 0.1265], ["N", 0.0, 0.8333, 0.1265], ["N", 1.0, 0.3333, 0.1265], ["Ga", 0.1667, 0.6667, 0.169], ["Ga", 0.3333, 1.0, 0.169], ["Ga", 0.1667, 0.1667, 0.169], ["Ga", 0.3333, 0.5, 0.169], ["Ga", 0.5, 0.8333, 0.169], ["Ga", 0.5, 0.3333, 0.169], ["Ga", 0.6667, 0.6667, 0.169], ["Ga", 0.8333, 1.0, 0.169], ["Ga", 0.6667, 0.1667, 0.169], ["Ga", 0.8333, 0.5, 0.169], ["Ga", 0.0, 0.8333, 0.169], ["Ga", 1.0, 0.3333, 0.169], ["N", 0.0, 0.5, 0.1828], ["N", 0.1667, 0.8333, 0.1828], ["N", 0.0, 0.0, 0.1828], ["N", 0.1667, 0.3333, 0.1828], ["N", 0.3333, 0.6667, 0.1828], ["N", 0.3333, 0.1667, 0.1828], ["N", 0.5, 0.5, 0.1828], ["N", 0.6667, 0.8333, 0.1828], ["N", 0.5, 0.0, 0.1828], ["N", 0.6667, 0.3333, 0.1828], ["N", 0.8333, 0.6667, 0.1828], ["N", 0.8333, 0.1667, 0.1828], ["Ga", 0.0, 0.5, 0.2253], ["Ga", 0.1667, 0.8333, 0.2253], ["Ga", 0.0, 0.0, 0.2253], ["Ga", 0.1667, 0.3333, 0.2253], ["Ga", 0.3333, 0.6667, 0.2253], ["Ga", 0.3333, 0.1667, 0.2253], ["Ga", 0.5, 0.5, 0.2253], ["Ga", 0.6667, 0.8333, 0.2253], ["Ga", 0.5, 0.0, 0.2253], ["Ga", 0.6667, 0.3333, 0.2253], ["Ga", 0.8333, 0.6667, 0.2253], ["Ga", 0.8333, 0.1667, 0.2253], ["N", 0.1667, 0.6667, 0.2392], ["N", 0.3333, 1.0, 0.2392], ["N", 0.1667, 0.1667, 0.2392], ["N", 0.3333, 0.5, 0.2392], ["N", 0.5, 0.8333, 0.2392], ["N", 0.5, 0.3333, 0.2392], ["N", 0.6667, 0.6667, 0.2392], ["N", 0.8333, 1.0, 0.2392], ["N", 0.6667, 0.1667, 0.2392], ["N", 0.8333, 0.5, 0.2392], ["N", 0.0, 0.8333, 0.2392], ["N", 1.0, 0.3333, 0.2392], ["H", 0.3333, 1.0, 0.2613], ["H", 0.1667, 0.1667, 0.2613], ["H", 0.3333, 0.5, 0.2613], ["H", 0.5, 0.8333, 0.2613], ["H", 0.6667, 0.6667, 0.2613], ["H", 0.6667, 0.1667, 0.2613], ["H", 0.8333, 0.5, 0.2613], ["H", 0.0, 0.8333, 0.2613], ["H", 1.0, 0.3333, 0.2613], ["O", 0.3223, 0.7232, 0.849], ["Al", 0.0416, 0.8456, 0.7763], ["Al", 0.6744, 0.3808, 0.8915], ["O", 0.3833, 0.1892, 0.9608], ["Al", 0.3498, 0.0329, 0.9439], ["Al", 0.8523, 0.5214, 0.9427], ["Al", 0.3775, 0.9472, 0.8807], ["O", 0.2694, 0.1996, 0.7084], ["N", 0.4672, 0.0518, 0.75], ["N", 0.6335, 0.9649, 0.6938], ["N", 0.8325, 0.1578, 0.9579], ["N", 0.1937, 0.8701, 0.9563], ["Al", 0.9477, 0.8544, 0.6684], ["O", 0.6975, 0.619, 0.7563], ["O", 0.3559, 0.131, 0.7987], ["O", 0.6458, 0.2908, 0.6454], ["Al", 0.6488, 0.142, 0.6664], ["O", 0.333, 0.7137, 0.729], ["Al", 0.0168, 0.8507, 0.9458], ["O", 0.0774, 0.3702, 0.8605], ["Sn", 0.8871, 0.9657, 0.8167], ["Al", 0.3258, 0.5149, 0.9462], ["Al", 0.9989, 0.553, 0.782], ["Al", 0.2565, 0.3309, 0.7272], ["N", 0.8172, 0.3984, 0.8605], ["O", 0.233, 0.4386, 0.8063], ["Al", 0.9831, 0.2798, 0.6688], ["Al", 0.2249, 0.0186, 0.7168], ["Al", 0.6818, 0.142, 0.9369], ["Al", 0.417, 0.5067, 0.7944], ["O", 0.8035, 0.8251, 0.6898], ["N", 0.5498, 0.5789, 0.7039], ["O", 0.0936, 0.5894, 0.8158], ["O", 0.8005, 0.1443, 0.8665], ["O", 0.7982, 0.5515, 0.9067], ["O", 0.3781, 0.8673, 0.8044], ["Al", 0.35, 0.2097, 0.8891], ["Sn", 0.3498, 0.487, 0.6669], ["O", 0.9493, 0.4536, 0.962], ["O", 0.5797, 0.3428, 0.7477], ["O", 0.3015, 0.2034, 0.8505], ["N", 0.0679, 0.4849, 0.7545], ["Al", 0.084, 0.423, 0.8244], ["Al", 0.9513, 0.3099, 0.7353], ["O", 0.0186, 0.6869, 0.8577], ["O", 0.0174, 0.9918, 0.8508], ["N", 0.7247, 0.0059, 0.8095], ["N", 0.463, 0.4891, 0.9603], ["N", 0.3571, 0.4694, 0.7569], ["Al", 0.1649, 0.6581, 0.6635], ["O", 0.6765, 0.3961, 0.9602], ["N", 0.0839, 0.2535, 0.7458], ["Al", 0.7286, 0.6037, 0.7952], ["Al", 0.8717, 0.558, 0.8382], ["Al", 0.4356, 0.6135, 0.7296], ["O", 0.9316, 0.3109, 0.8047], ["Al", 0.2131, 0.0419, 0.8283], ["Al", 0.4995, 0.8545, 0.9408], ["O", 0.549, 0.2831, 0.862], ["Sn", 0.4945, 0.9128, 0.7277], ["Al", 0.4358, 0.0296, 0.7884], ["Al", 0.7729, 0.1807, 0.7869], ["N", 0.1604, 0.3077, 0.6527], ["Al", 0.5072, 0.3658, 0.947], ["O", 0.8924, 0.6804, 0.961], ["Al", 0.9155, 0.4947, 0.6866], ["N", 0.3295, 0.147, 0.6526], ["O", 0.0149, 0.9981, 0.6444], ["N", 0.3398, 0.6888, 0.9579], ["O", 0.0657, 0.7127, 0.7602], ["Al", 0.8129, 0.9818, 0.7026], ["O", 0.8569, 0.9862, 0.9033], ["O", 0.6366, 0.9886, 0.9167], ["O", 0.6254, 0.7795, 0.6472], ["O", 0.1575, 0.3765, 0.9615], ["O", 0.3223, 0.9461, 0.7008], ["O", 0.8162, 0.1788, 0.6492], ["N", 0.8529, 0.8051, 0.7887], ["Al", 0.0289, 0.0772, 0.7563], ["O", 0.6533, 0.8598, 0.9589], ["O", 0.857, 0.965, 0.7405], ["O", 0.1689, 0.1812, 0.8976], ["O", 0.4668, 0.4935, 0.8594], ["N", 0.7734, 0.2109, 0.7482], ["O", 0.5073, 0.0241, 0.9571], ["O", 0.1309, 0.8717, 0.8092], ["Al", 0.9084, 0.3169, 0.8792], ["O", 0.0486, 0.6306, 0.9203], ["Al", 0.1559, 0.3395, 0.8921], ["O", 0.8325, 0.693, 0.6496], ["O", 0.9305, 0.3476, 0.6989], ["O", 0.7796, 0.5084, 0.7031], ["Al", 0.7075, 0.977, 0.8832], ["O", 0.0589, 0.0856, 0.7948], ["O", 0.5821, 0.2147, 0.6945], ["O", 0.5377, 0.0065, 0.8609], ["N", 0.0071, 0.4951, 0.6516], ["O", 0.0006, 0.3146, 0.9107], ["O", 0.5725, 0.7825, 0.7474], ["N", 0.6016, 0.7955, 0.8658], ["Al", 0.5201, 0.8444, 0.6623], ["Al", 0.4621, 0.3543, 0.8403], ["Al", 0.1496, 0.6505, 0.7336], ["N", 0.4939, 0.9879, 0.6483], ["O", 0.014, 0.8558, 0.9062], ["Al", 0.5216, 0.2867, 0.7844], ["N", 0.9688, 0.9747, 0.9585], ["O", 0.5333, 0.6739, 0.8119], ["O", 0.7252, 0.2774, 0.9129], ["O", 0.9691, 0.1272, 0.6886], ["Al", 0.2164, 0.7283, 0.9359], ["N", 0.3637, 0.8168, 0.9086], ["Sn", 0.5273, 0.8529, 0.8262], ["Al", 0.6191, 0.214, 0.7329], ["O", 0.2625, 0.9372, 0.8536], ["O", 0.0844, 0.6432, 0.6987], ["N", 0.6143, 0.1883, 0.801], ["Sn", 0.6691, 0.2026, 0.8432], ["Al", 0.9882, 0.3264, 0.948], ["Sn", 0.3911, 0.6698, 0.8838], ["N", 0.2961, 0.4975, 0.9071], ["Al", 0.7371, 0.7998, 0.7564], ["Al", 0.1727, 0.4105, 0.7691], ["Al", 0.1444, 0.1314, 0.6701], ["Al", 0.826, 0.9899, 0.9429], ["Al", 0.1911, 0.7711, 0.8323], ["O", 0.5014, 0.3413, 0.9094], ["O", 0.7503, 0.6277, 0.8378], ["O", 0.0955, 0.9577, 0.6897], ["Al", 0.9722, 0.6853, 0.8937], ["O", 0.3575, 0.0644, 0.9056], ["O", 0.846, 0.5352, 0.7991], ["N", 0.3411, 0.6704, 0.6547], ["Al", 0.6487, 0.5082, 0.7253], ["N", 0.5328, 0.4335, 0.8043], ["O", 0.1867, 0.8193, 0.6476], ["O", 0.2687, 0.4693, 0.7058], ["Al", 0.6668, 0.6621, 0.6706], ["Al", 0.0161, 0.0054, 0.8893], ["Al", 0.329, 0.9798, 0.663], ["O", 0.1205, 0.9813, 0.7493], ["Al", 0.5091, 0.2957, 0.6644], ["Al", 0.6055, 0.6468, 0.8465], ["N", 0.5203, 0.4728, 0.6507]]}, "definitions": "The barrier for holes is the channel's valence edge less the insulator's, and that for electrons is the insulator's conduction edge less the channel's. By our own rule, the glass's valence edge passes over one filled level for every 20 anions, which in oxides usually puts it 0.2 to 0.7 eV under the highest, and with nitrogen can put it further. Its conduction edge passes over up to as many empty levels that are spread over fewer than ten atoms.", "run_times": ["r²SCAN and HSE06 on the channel's crystal (4 atoms): 11 s on 16 vCPUs (Intel Xeon).", "melt, quench and vibrations of the glass with PET-MAD, 6 runs (122 atoms): 2,709 to 3,276 s each on 4 vCPUs (AMD EPYC).", "r²SCAN relaxation of the glass in the DFT code, with no result: 1,036 s on 16 vCPUs (AMD EPYC).", "r²SCAN relaxation of the glass in the DFT code, 5 runs (122 atoms): 133 to 293 s each on 16 vCPUs (AMD EPYC, Intel Xeon).", "levels of the glass in the DFT code, once with HSE06 and twice with dielectric-dependent PBE0, 5 runs (122 atoms): 139 to 226 s each on 16 vCPUs (AMD EPYC).", "melt and quench of the insulator on the channel with PET-MAD, 10 runs (312 atoms): 953 to 3,172 s each on 16 vCPUs (AMD EPYC, Intel Xeon).", "r²SCAN relaxation of the stack in the DFT code, 10 runs (402 atoms): 308 to 864 s each on 16 vCPUs (AMD EPYC, Intel Xeon)."]}